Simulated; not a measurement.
{"fragment": "Zn(C2H5)2", "formula": "ZnC4H10", "covered_by": "Cl*, 6 in the cell, or 5.9 a nm²", "face": "Ru(0001)", "about": "Part of a network of reactions for the thermal atomic layer deposition of Ru on itself. The slab was cut from the crystal at rev-vdW-DF2's lattice (a = 2.711, c = 4.276 Å), and is 6.4 Å thick, with its lowest 50% of atoms held. In rev-vdW-DF2's tests of this slab with Cl, CO and an adatom, a finer k-mesh than the energies' moved an energy of adsorption by up to 0.01 eV (0.5%), a wider cell (where the site was the same) by 0.01 eV (0.6%), and more held layers by 0.07 eV (3.3%), where the percentages are of those energies' mean size.", "method": "Plane-wave PAW DFT in our DFT code. rev-vdW-DF2 made the structures and vibrations, from starts that learned potentials proposed, and r²SCAN+rVV10, optB88-vdW and RPBE are single points on those structures. optB88-vdW is close kin to rev-vdW-DF2, so their agreement shows little. RPBE has no dispersion, so it binds large fragments too weakly, to the slab and to each other. A star marks what is adsorbed. Energies are electronic, with no zero-point energy unless they say so. PET-MAD ran with D3 dispersion. The slab is Ru64, with its lowest 32 atoms held, in a cell of 1.02 nm² by 25 Å, with a dipole correction. Its k-mesh is 2×2 shifted for structures and 3×3 shifted for energies, which are extrapolated from a Gaussian smearing of 0.2 eV. Each energy had a search for lower electronic states. rev-vdW-DF2's also tested for a magnet, and the other methods have spin only where it found one. In a bond or a structure the slab's atoms are marked (s) and the layer's (l), and z is from the slab's highest atom under the layer alone. Atoms count as bonded within 1.22 times the sum of their covalent radii plus 0.1 Å, and hollows of different stacking aren't told apart. Wavenumbers are with the slab held still, so by the reduced mass the stretch of a bond to one of its atoms is too low, by up to about half where that atom is much the lighter. The layer is held still too, so the stretch of a heavy atom's bond to one of its light atoms can be several times too low. The layer's copies are spectators, and whatever the equation names is added to them. Every structure has that same count, which stay whole on the slab but are arranged anew, and its energy is taken against the layer alone, as its own search arranged it, which needn't be the lowest way. What is added can squeeze the spectators into the rest of a small cell, which can cost more than on a wide face at this coverage. Only a metal atom that is added, bare or in a complex, may bond to spectators, and not if one of its ligands is their like. Any other bond to one counts as another species, and so as another step. Whether such a layer would form, or last at a process's temperature, isn't tested here.", "the_layer_alone_in_rev-vdW-DF2": {"copies_by_their_bonds": {"Cl to 3 Ru": 4, "Cl to 2 Ru": 2}}, "known_errors": ["Against 9 binding energies of H, O and small molecules on Ru, Rh and Ir, derived from measurements, the mean absolute error was 0.33 eV (29% of the mean size) in rev-vdW-DF2, 0.49 (43%) in r²SCAN+rVV10, 0.33 (29%) in optB88-vdW and 0.29 (25%) in RPBE. In rev-vdW-DF2, all of them were too strong. RPBE's error is mostly that of NH₃ and two alkanes, which it binds too weakly or not at all. In rev-vdW-DF2, 7 differences between them of over 0.2 eV (0.61 on average) were 25% off, and 100% had the right sign. So rev-vdW-DF2 missed our pass mark (0.2 eV and 25%, with differences under 50% off and 85% right in sign). Trends between faces are barely tested. No measured case had a halogen, a precursor or a large ligand, or was on Mo or a compound.", "In all 26 whole reactions that were checked against tabulated enthalpies (of metal halides, carbonyls and RuO₄), all four methods put the way from the gaseous precursor to the film too far uphill, by a mean 1.6 to 1.9 eV a molecule (47% to 57% of the mean size). Their spread doesn't show this error, and how it's shared among the steps is unknown.", "That check is of clean faces. Among spectators only two values were checked, water's binding among O on Ru and CO's barrier to burning among O on Rh (with 0.44 of a layer, against the measured 0.5), and the mean absolute error was 0.18 eV (20% of the mean size) in rev-vdW-DF2, 0.33 (37%) in r²SCAN+rVV10, 0.18 (21%) in optB88-vdW and 0.27 (30%) in RPBE. These are too few for a pass.", "A lower arrangement may exist. A fragment that is no step's reactant has seldom had such a start.", "Of 161 random states and tops on covered faces, a search twice as long from another seed found one lower by over 0.1 eV for 29 (18%), by 1.12 eV at most, and only a higher one for 25. It found one for 1 of the 2 that had none.", "In 14 random cases with no spin in the narrower cells, VASP's r²SCAN+rVV10 gave the saddles' heights over their two ends within 0.008 eV of this program's on average (1.0% of their mean size), and 0.04 eV at worst."], "search": "The learned potential PET-MAD relaxed 56 starts, and then 32 changes to the lowest. The starts brought the free molecule down onto the layer or into a hole in it, or took its poses from the clean face, so a lower form may lie behind a barrier. Some were set aside, as it broke up (5 starts). Another learned potential relaxed the lowest again. DFT relaxed 7 of the proposed structures. The given state is from one that PET-MAD relaxed from a like case's state.", "reaction": "Zn(C2H5)2(g) → Zn(C2H5)2*", "its_energy_eV": {"covered": {"rev-vdW-DF2": -0.81, "r²SCAN+rVV10": -1.05, "optB88-vdW": -0.99, "RPBE": 0.45, "range": "1.50 eV, 182% of their mean size (0.24 eV without RPBE)", "signs": "differ, but only by RPBE's"}}, "entrance": "PET-MAD pressed the molecule through the layer onto the slab and lifted it off in several ways, and DFT relaxed only the highest point of the lowest one or two, with the height of its centre held and springs that keep its bonds from stretching far, which can raise it. A point whose layer then moved by over 0.8 Å is passed over, so the easiest way in may be lower. It lay 2.0 Å from the slab, and at -0.49 eV against the free molecule in rev-vdW-DF2. So no clear barrier over the gas was seen, but the potential may hide one further in. The layer moved by up to 0.5 Å in that relaxation, so a point further in may lie higher.", "in_rev-vdW-DF2": {"bonded": "no bond to the slab", "bonds_to_the_slab_Å": "none, and the nearest contact is 2.05 Å", "own_bonds_Å": {"Zn1–C2": 1.95, "C2–C5": 1.53, "Zn1–C9": 1.99, "C9–C12": 1.52}, "bader_charge_e": 0.16, "bader_charges_e": {"Zn1": 0.76, "C2": -0.27, "C5": 0.04, "C9": -0.33, "C12": 0.03}, "work_function_eV": {"the_layer_alone": 5.26, "with_it": 4.86}, "wavenumbers_cm-1": "40 53 67 71 80 91 95 133 179 208 222 240 282 458 542 614 722 778 870 916 939 994 1005 1029 1154 1161 1217 1348 1362 1363 1403 1428 1443 1445 1448 2568 2921 2927 2928 2932 2963 2975 2986 3002 3009", "to_the_nearest_spectators_Å": ["H13–Cl(l) 2.76", "H13–Cl(l) 2.76", "Zn1–Cl(l) 2.95"], "structure_Å": "Zn1 0.00 0.00 3.82; C2 -1.03 -0.85 5.24; H3 -1.69 -0.07 5.65; H4 -0.32 -1.11 6.03; C5 -1.86 -2.08 4.83; H6 -2.42 -2.48 5.69; H7 -1.22 -2.89 4.45; H8 -2.59 -1.84 4.04; C9 1.25 1.08 2.70; H10 0.51 1.43 1.92; H11 1.98 0.34 2.34; C12 1.89 2.23 3.48; H13 2.74 2.69 2.96; H14 1.16 3.02 3.70; H15 2.28 1.86 4.45; Cl(l) 5.26 2.18 1.96; Cl(l) 2.61 5.25 1.92; Cl(l) 0.55 -2.31 2.07"}, "notes": ["On the clean face it relaxed to Zn(C2H5)* + C2H5*."], "doubts": ["Some of these results are doubtful; see the notes after them."], "notes_on_the_results": {"doubts": ["In rev-vdW-DF2 5 of 7 starts of Zn(C2H5)2* didn't stay as they were. The lowest of those became Zn(C2H5)* + C2H5*, 0.59 eV below the given state, which may be short-lived."]}, "run_times": ["a search for a fragment's layers with the learned potential PET-MAD (77 atoms): 969 s on 16 vCPUs (AMD EPYC).", "anneals by molecular dynamics, and relaxations with a learned potential, and not DFT (70 atoms): 92 s on one shared H100.", "relaxations with a learned potential, and not DFT, 2 runs (70 to 85 atoms): 1 to 2 s each on one shared H100.", "rev-vdW-DF2 relaxation of a slab in our DFT code, 11 runs (70 to 85 atoms): 33 to 487 s each on 16 vCPUs (AMD EPYC, Intel Xeon).", "rev-vdW-DF2 single point on a slab in our DFT code, with a search for lower electronic states, 7 runs (70 to 85 atoms): 27 to 521 s each on 16 vCPUs (AMD EPYC, Intel Xeon).", "a search for a fragment's poses with the learned potential PET-MAD (79 atoms): 1,328 s on 16 vCPUs (AMD EPYC).", "a search for a fragment's poses among spectators with the learned potential PET-MAD (85 atoms): 1,011 s on 16 vCPUs (AMD EPYC).", "r²SCAN+rVV10 single point on a slab in our DFT code, with a search for lower electronic states, 4 runs (70 to 85 atoms): 128 to 376 s each on 16 vCPUs (AMD EPYC, AMD EPYC 9755).", "optB88-vdW single point on a slab in our DFT code, with a search for lower electronic states, 4 runs (70 to 85 atoms): 41 to 154 s each on 16 vCPUs (AMD EPYC, AMD EPYC 9755, Intel Xeon).", "RPBE single point on a slab in our DFT code, with a search for lower electronic states, 4 runs (70 to 85 atoms): 38 to 168 s each on 16 vCPUs (AMD EPYC, AMD EPYC 9755, Intel Xeon).", "rev-vdW-DF2 force constants of an adsorbate by finite differences in our DFT code, 3 runs (85 atoms): 1,129 to 1,175 s each on 16 vCPUs (AMD EPYC 9755).", "rev-vdW-DF2 relaxation with a molecule's height held in our DFT code, with the learned potential PET-MAD choosing the steps, 2 runs (85 atoms): 181 to 198 s each on 16 vCPUs (AMD EPYC, Intel Xeon)."]}